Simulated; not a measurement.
{"formula": "EuYSi4N7", "space_group": "P6_3mc", "property": "magnetic ordering temperature, exchange couplings and magnons", "method": {"name": "r²SCAN+U (U = 5.4 eV on Eu) linear response, with a classical Monte Carlo", "program": "The DFT code and UppASD 6.0.2", "known_error": "It gave 0.5 to 2.9 times the measured one, and came within a quarter for none."}, "notes": ["These values belong to the calculated collinear order, which may well not be the real one, and another order would have others.", "The spins are turned slightly, with all the electrons free to relax, and the energy is mapped on E = −Σ J e·e over pairs of unit vectors, so a positive J favours parallel spins.", "The magnons are from linear spin-wave theory without anisotropy.", "The Curie–Weiss temperature is much rougher than an ordering temperature, and can have the wrong sign where couplings compete.", "A coupling's neighbours are the number of such pairs that an atom of its first site has, on average.", "With the same couplings, quantum spins S would have mean-field and Curie–Weiss temperatures (S + 1)/S times as large as these classical ones.", "The model leaves out the spins' dipolar energy, which matters where they order at a few kelvin.", "With a U the couplings and magnons may still be too strong. Classical spins order too low, which can hide that in the temperature.", "The remaining notes are on the crystal's structure and ground state.", "r²SCAN can make the volume of a compound of divalent Eu 5% too small.", "r²SCAN puts europium's filled 4f states too high, so the real gap may be much wider than r²SCAN's.", "r²SCAN can choose the wrong magnetic order, or give one to a crystal that really has none."], "caution": "The crystal's structure or ground state is in some doubt; see the notes after the results.", "values": {"curie_temperature_K": 2.4, "mean_field_temperature_K": 3.0, "curie_weiss_temperature_K": 3.0, "model_keeps_the_order": true, "magnon_bandwidth_meV": 0.29, "spin_wave_stiffness_meV_Å2": 1.3, "exchange_stiffness_pJ_per_m": 0.02, "mean_spins_with_what_they_induce_μB": {"Eu": 7.0}, "chief_couplings": [{"pair": "Eu–Eu", "distance_Å": 6.01, "neighbours": 12, "J_meV": 0.06}]}, "structure": {"cell": {"a": 6.009, "c": 9.809}, "sites": [["Eu", "2b", "1/3", "2/3", 0], ["Y", "2b", "1/3", "2/3", 0.3672], ["Si", "2a", 0, 0, 0.4431], ["Si", "6c", 0.1736, 0.8264, 0.6764], ["N", "2a", 0, 0, 0.2526], ["N", "6c", 0.1527, 0.8473, 0.5037], ["N", "6c", 0.4886, 0.5114, 0.7276]], "relaxed_in": "r²SCAN", "starting_structure": "a calculated one from the Materials Project"}, "ground_state": {"method": "r²SCAN", "program": "dft", "energy_above_hull_meV_per_atom": 6, "magnetic_order": "ferromagnetic", "kind_of_order_is_decided_in_this_method": false}, "notes_on_the_results": {"notes": ["Europium's couplings are weak, so they can be sensitive to the PAW data, to the U, and to the orbitals on which that acts, which here are orthogonalised pseudo-atomic ones.", "In this calculation it is an insulator.", "All of one atom's couplings add up to: Eu +0.77 meV. The model fades them out between 7 and 14 Å, and each sum is of the faded ones, though the chief couplings are given whole.", "In the model this order is stable against every small turn, so no spiral, canting or other order lies lower.", "The response is on a k-mesh of 75 points, with a smearing of 0.05 eV.", "The remaining notes are on the crystal's structure and ground state.", "The magnetic order is undecided, since the lowest states are too close to rank with confidence.", "The gap depends on the order: in r²SCAN and on the same k-points, another state, with opposed spins and no net moment, has a gap that is 0.07 eV wider."]}, "run_times": {"this_property": ["r²SCAN+U single point (26 atoms, 75 k-points, spin-polarised, light settings): 25 s on 4 vCPUs (AMD EPYC).", "r²SCAN+U single point with exchange couplings (26 atoms, 75 k-points, spin-polarised): 3.8 min on 8 vCPUs (Intel Xeon).", "UppASD, classical Heisenberg Monte Carlo temperature scan with the model's ground state and spin waves (2 spins and 68 couplings per cell, supercells of some thousands of spins): 86 s on 2 vCPUs (AMD EPYC).", "Together these used 35 vCPU-minutes."]}}